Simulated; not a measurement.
{"formula": "Hf4Ru3Pd", "space_group": "Pmmm", "property": "electric field gradients and quadrupole couplings", "method": {"name": "r²SCAN", "program": "our DFT code", "known_error": "In our tests on 74 crystals, 83 quadrupole couplings of various elements lay typically 10% from the measured ones, and within 25% four times in five, though small ones can be far off."}, "notes": ["The gradients are for atoms at rest. Vzz is the tensor's principal value of largest size. A coupling is the size of eQVzz/h, for the isotope's tabulated quadrupole moment Q (Stone, IAEA, INDC(NDS)-0833, 2021). A site's number counts its element's sites in the structure's order.", "Spin–orbit coupling is left out, which can move the gradients at and beside Hf. In our tests it moved some heavy elements' by next to nothing, and Bi's in Bi₂Se₃ by over half.", "The gradient at Pd is what is left of large parts that cancel. In our repeats of gradients over 0.3 × 10²¹ V/m² that passed our other checks, our DFT code's and VASP's sizes differed by over a quarter at 3 of 36 sites of Pd and 12 of 55 of Pt."], "caution": "Some of these results are doubtful; see the notes after them.", "structure": {"cell": {"a": 3.227, "b": 4.617, "c": 9.209}, "sites": [["Hf", "1a", 0, 0, 0], ["Hf", "1c", 0, 0, 0.5], ["Hf", "2r", 0, 0.5, 0.2444], ["Ru", "1f", 0.5, 0.5, 0], ["Ru", "2s", 0.5, 0, 0.2491], ["Pd", "1h", 0.5, 0.5, 0.5]], "relaxed_in": "r²SCAN", "starting_structure": "a calculated one from the Alexandria database"}, "values": {"sites": {"Hf1": {"Vzz_1e21_V_per_m2": 1.49, "asymmetry": 0.69, "Vzz_axis": "along a", "isotope": "177Hf", "quadrupole_coupling_size_MHz": 121, "highest_NQR_line_MHz": 24.7}, "Hf2": {"Vzz_1e21_V_per_m2": 9.35, "asymmetry": 0.41, "Vzz_axis": "along b", "isotope": "177Hf", "quadrupole_coupling_size_MHz": 762, "highest_NQR_line_MHz": 160}, "Hf3": {"Vzz_1e21_V_per_m2": 4.66, "asymmetry": 0.84, "Vzz_axis": "along c", "isotope": "177Hf", "quadrupole_coupling_size_MHz": 380, "highest_NQR_line_MHz": 75.1}, "Ru1": {"Vzz_1e21_V_per_m2": 0.91, "asymmetry": 0.49, "isotope": "101Ru", "quadrupole_coupling_size_MHz": 10.1, "highest_NQR_line_MHz": 2.91}, "Ru2": {"Vzz_1e21_V_per_m2": -2.17, "asymmetry": 0.22, "isotope": "101Ru", "quadrupole_coupling_size_MHz": 24.1, "highest_NQR_line_MHz": 7.17}, "Pd": {"Vzz_1e21_V_per_m2": 2.87, "asymmetry": 0.39, "isotope": "105Pd", "quadrupole_coupling_size_MHz": 45.9, "highest_NQR_line_MHz": 13.4}}}, "ground_state": {"method": "r²SCAN", "program": "our DFT code", "energy_above_hull_meV_per_atom": 57, "magnetic_order": "none"}, "notes_on_the_results": {"notes": ["At Hf1, a coarser mesh of k-points changes the gradient by 10%.", "At Ru1, Ru2 and Pd, a coarser mesh of k-points may change the gradient by up to a quarter, or by 0.04 × 10²¹ V/m² where it is small.", "Where the asymmetry is near 1, Vzz's sign and axis say little."]}, "run_times": {"this_property": ["Our DFT code, r²SCAN single point with electric field gradients, 2 runs (8 atoms): 18 s (1,300 k-points) and 36 s (2,808 k-points) on 16 vCPUs (AMD EPYC)."]}}